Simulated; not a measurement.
{"formula": "La2Ni3RuSi4", "space_group": "P-4m2", "property": "relaxed structure and formation energy", "method": {"name": "r²SCAN", "program": "dft", "known_error": "On alloys and other crystals with few anions or none in our tests, it missed measured formation enthalpies by 0.05 eV per atom and volumes by 1.5% on average. Its competing phases and elements may have used any of our builds. Put on one zero, their energies agreed within 0.13 meV per atom in nine of ten, but about one magnetic run in fifty ended in another state."}, "notes": ["A learned potential took the relaxation's first steps, and DFT finished it. No distortion of lower symmetry was looked for, except any that an order of spins or orbitals brings, so the crystal may be unstable against one.", "The hull is built from a list of measured and predicted phases of these elements, in the same method. Most of those were relaxed by a learned potential and then loosely by DFT, which in a few left the potential's cell as it was.", "In our tests the cohesive energies of 22 transition metals missed by 0.4 eV per atom on average, and a compound carries its elements' errors in proportion.", "The states at the Fermi level are averaged over about 0.1 eV.", "A label such as Ni1 counts that element's sites, in the structure's order.", "Our list of phases has no other structure of this formula, so none was compared."], "structure": {"cell": {"a": 4.068, "c": 9.894}, "sites": [["La", "2g", 0, 0.5, 0.2597], ["Ni", "1a", 0, 0, 0], ["Ni", "2g", 0, 0.5, 0.6201], ["Ru", "1b", 0.5, 0.5, 0], ["Si", "1c", 0.5, 0.5, 0.5], ["Si", "1d", 0, 0, 0.5], ["Si", "2g", 0, 0.5, 0.8735]], "relaxed_in": "r²SCAN", "before_relaxation": {"source": "a calculated one from the Alexandria database", "space_group": "P-4m2", "cell": {"a": 4.09, "c": 9.895}, "sites": [["La", "2g", 0, 0.5, 0.2592], ["Ni", "1a", 0, 0, 0], ["Ni", "2g", 0, 0.5, 0.6215], ["Ru", "1b", 0.5, 0.5, 0], ["Si", "1c", 0.5, 0.5, 0.5], ["Si", "1d", 0, 0, 0.5], ["Si", "2g", 0, 0.5, 0.8719]]}}, "values": {"formation_energy_eV_per_atom": -0.814, "energy_above_hull_meV_per_atom": 5, "cohesive_energy_eV_per_atom": 5.49, "band_gap_eV": 0.0, "states_at_fermi_level_per_eV_per_atom": 0.41, "unenhanced_sommerfeld_coefficient_mJ_per_K2_per_mol_of_atoms": 0.96, "density_g_per_cm3": 6.77, "volume_Å3_per_atom": 16.37, "magnetic_order": "none", "dimensions_of_bonding": 3, "is_polar": false, "nearest_neighbours_Å": {"Ni–Si": 2.36, "Ru–Si": 2.39, "La–Ni": 3.11}, "neighbours": {"La": "6 Ni (4 at 3.11 and 2 at 3.28 Å), 8 Si (4 at 3.13 and 4 at 3.16 Å) and 2 Ru at 3.28 Å", "Ni1": "4 Si at 2.39 Å, 4 Ru at 2.88 Å and 4 La at 3.28 Å", "Ni2": "5 Si (4 at 2.36 and 1 at 2.51 Å) and 4 La at 3.11 Å", "Ru": "4 Si at 2.39 Å, 4 Ni at 2.88 Å and 4 La at 3.28 Å", "Si1 and Si2": "4 Ni at 2.36 Å, 4 Si at 2.88 Å and 4 La at 3.13 Å", "Si3": "3 Ni (2 at 2.39 and 1 at 2.51 Å), 2 Ru at 2.39 Å and 4 La at 3.16 Å"}, "shortest_distances_of_other_pairs_Å": {"Ni–Ni": 3.73}, "lowest_mixture_of_other_formulas": [{"formula": "LaNi2Si2", "space_group": "I4/mmm", "share_of_atoms": 0.75, "formation_energy_eV_per_atom": -0.778, "structure_is_from": "the Materials Project"}, {"formula": "LaRu2Si2", "space_group": "I4/mmm", "share_of_atoms": 0.25, "formation_energy_eV_per_atom": -0.944, "structure_is_from": "the Materials Project"}], "energy_above_that_mixture_meV_per_atom": 5}, "notes_on_the_results": {"notes": ["The formation energy is relative to double hcp La, ferromagnetic fcc Ni, hcp Ru and diamond Si.", "The relaxed crystal is itself among the listed phases, one from Alexandria.", "No lower state came from starting with parallel spins."]}, "run_times": {"relaxation_and_ground_state": ["The learned potential PET-OMat, first guess at the structure, which DFT may not use (10 atoms): 12 s on 4 vCPUs (AMD EPYC).", "r²SCAN single point, 5 runs (10 atoms): from 10 s (196 k-points, light settings) to 24 s (576 k-points) on 4 vCPUs (AMD EPYC), summing to 79 s.", "r²SCAN relaxation (10 atoms, 256 k-points, 5 steps): 14 s on 16 vCPUs (AMD EPYC).", "r²SCAN single point with band energies (10 atoms, 256 k-points, bands at 148 k-points): 15 s on 16 vCPUs (AMD EPYC).", "Together these used 14 vCPU-minutes."]}}